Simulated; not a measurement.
{"formula": "CrGeMoO6", "space_group": "P4_2nm", "property": "Bader charges", "method": {"name": "r²SCAN+U (U = 1 eV on Cr and 2.7 eV on Mo), with Bader's analysis of the density", "program": "our DFT code", "known_error": "In our tests on over 100 crystals, our DFT code's and VASP's mean charges of an element differed by 0.01 e in the median, and by about 0.3 e at most, in perchlorates, where our DFT code's match a calculation with all the electrons."}, "notes": ["A Bader charge is not an oxidation state: in a salt it's usually smaller, and in an alloy it also counts how the atoms share the space.", "Our own script averages the atoms' charges, and gives any maximum of the density on a bond between two like atoms of a non-metal or metalloid to those atoms.", "The remaining notes are on the crystal's structure and ground state.", "The gap in r²SCAN+U may be too narrow, but a U on Mo or W can also open a gap in a crystal that is really a metal.", "r²SCAN+U can choose the wrong magnetic order, or give one to a crystal that really has none."], "values": {"mean_charges_e": {"Cr": 1.94, "Ge": 2.56, "Mo": 2.7, "O": -1.2}, "mean_basin_volumes_Å3": {"Cr": 7.6, "Ge": 6.1, "Mo": 9.3, "O": 11.4}}, "structure": {"cell": {"a": 4.508, "c": 8.976}, "sites": [["Cr", "2a", 0, 0, 0], ["Ge", "2a", 0, 0, 0.335], ["Mo", "2a", 0, 0, 0.668], ["O", "4c", 0.1919, 0.1919, 0.4967], ["O", "4c", 0.1952, 0.1952, 0.1745], ["O", "4c", 0.2041, 0.2041, 0.8355]], "relaxed_in": "r²SCAN+U (U = 1 eV on Cr and 2.7 eV on Mo)", "starting_structure": "a calculated one from the Alexandria database"}, "ground_state": {"method": "r²SCAN+U", "program": "our DFT code", "energy_above_hull_meV_per_atom": 3, "magnetic_order": "antiferromagnetic"}, "run_times": {"this_property": ["Our DFT code, r²SCAN+U single point with Bader charges (18 atoms, 192 k-points, spin-polarised): 32 s on 16 vCPUs (AMD EPYC)."]}}